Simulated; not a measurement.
{"formula": "Li2MoO4", "space_group": "R-3", "property": "sound speeds, the Debye temperature, and rough estimates of the thermal conductivity", "method": {"name": "Christoffel's equation for sound, starting from the crystal as relaxed in revPBE", "program": "dft", "run_in": "revPBE", "by_quantity": ["Debye temperature, longitudinal speed of sound, transverse speed of sound: revPBE, from the elastic constants"], "in_general": "The elastic constants, from strained cells in the ground state's own method, give the speeds and the Debye temperature. Cahill's model gives the conductivity of a glass, and Slack's formula a rough one for the crystal, with no scattering calculated and the anharmonicity guessed from Poisson's ratio. In our test on 51 measured crystals, with r²SCAN's elastic constants, Slack's was typically off by a factor of 2.6, either way. The ground state's own program gives the stresses. Our own scripts fit the elastic constants to them, and apply the published formulas."}, "caution": "Some of these results are doubtful; see the notes after them.", "values": {"longitudinal_sound_speed_of_a_polycrystal_in_km/s": 4.68, "shear_sound_speed_of_a_polycrystal_in_km/s": 2.53, "Debye_mean_of_the_sound_speeds_in_km/s": 2.81, "highest_sound_speed_in_any_direction_in_km/s": 5.24, "lowest_sound_speed_in_any_direction_in_km/s": 2.35, "acoustic_impedance_of_a_polycrystal_in_MRayl": 13.1, "Debye_temperature_from_the_elastic_constants_in_K": 341, "least_lattice_thermal_conductivity_at_300_K_by_Cahill's_model_in_W/(m_K)": 0.83, "lattice_thermal_conductivity_at_300_K_by_Slack's_formula_in_W/(m_K)": 0.7}, "structure": {"cell": {"a": 14.743, "c": 9.834}, "sites": [["Li", "18f", 0.0167, 0.2105, 0.4146], ["Li", "18f", 0.0175, 0.2111, 0.085], ["Mo", "18f", 0.0146, 0.2106, 0.75], ["O", "18f", 0.0014, 0.3244, 0.7491], ["O", "18f", 0.0818, 0.2087, 0.6001], ["O", "18f", 0.0819, 0.2094, 0.9005], ["O", "18f", 0.098, 0.2114, 0.2494]], "relaxed_in": "revPBE", "starting_structure": "a measured one from the Crystallography Open Database"}, "notes_on_the_results": {"notes": ["Sound, from the elastic constants by the DFT code's revPBE: in a polycrystal 4.68 km/s lengthwise and 2.53 in shear, from a bulk modulus of 37.5 GPa, a shear modulus of 18.0 GPa and a density of 2.81 g/cm³. Its acoustic impedance is 13.1 MRayl.", "The three waves' speeds in km/s are 4.67, 2.43 and 2.35 along a; 5.24, 2.43 and 2.43 along c. Over all directions they range from 2.35 to 5.24.", "Debye temperature: 341 K, from a mean speed of 2.81 km/s, which is over the single crystal's directions and weights the slowest waves most.", "Cahill's model gives 0.83 W/(m K) at 300 K for the conductivity that its lattice would have as a glass, which is roughly the least that it could have.", "Slack's formula gives 0.69 W/(m K) at 300 K, for 42 atoms in the primitive cell and a Grüneisen parameter of 1.73, which is only guessed from Poisson's ratio, 0.29. No scattering of phonons was calculated. That is under the value for a glass, so one of the two estimates has failed here."]}, "run_times": {"this_calculation": ["revPBE relaxation in a fixed cell for the elastic constants, 5 runs (42 atoms, 28 k-points): from 20 s (3 steps) to 36 s (5 steps) on 16 vCPUs (Intel Xeon), summing to 2.6 min."]}}